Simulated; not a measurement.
{"formula": "LaTa3O9", "space_group": "C2/m", "property": "point defect", "of": {"defect": "Ta on La's site"}, "method": {"name": "r²SCAN supercell at one k-point, searched from several starting structures in PBEsol, relaxed in VASP, given its energies by single points in our DFT code, corrected for its size, and set against HSE06's band edges", "program": "VASP 6.6.1 for the supercells' structures, with our DFT code for their energies, our DFT code for the band edges and the permittivity, and pydefect 0.10.1 for the correction", "known_error": "This sort of defect wasn't checked systematically, but donors' levels deeper than 0.1 eV were 0.4 eV from measured ones on average, and anion vacancies' 0.6 eV; formation energies were 0.5 eV off for Schottky and Frenkel pairs, nearly all in halides, and a like calculation of neutral oxygen vacancies was 0.8 eV off. All those tests but the oxygen vacancies' had VASP's energies for the supercells, and not our DFT code's. The cells weren't relaxed again in our DFT code, which would usually change the energies only slightly. A capture's relaxation and emission peak are more sensitive to that."}, "notes": ["Charges from +2 to 0 were calculated, in a supercell of 78 atoms whose images lie 9.7 Å apart. There, at one mean-value k-point, away from Γ, VASP relaxed 13 defect structures with PBEsol, and then, with r²SCAN, the best at each charge that the defect held. A relaxation stops, often at its first step in the second functional, once it is predicted to gain under 4 meV more in the first or 8 meV in the second, and that gain is counted. One that runs out of steps may have up to 50 meV left. The size correction (after Kumagai and Oba) uses a static permittivity of 58 to 131 by axis.", "Where Ta has a partly filled d or f shell, its levels are less sure, since r²SCAN misplaces such a shell.", "Each charge's spin was chosen at a k-point that splits degenerate levels, and in PBEsol unless another came close there, so a higher one may be the true one. Only the nearest neighbours are listed, so longer bonds may be left out. In such a compound of Ta, HSE06's gap may be too wide as well as too narrow, and the levels' depths err with it. The edges' error also passes into the formation energies of charged states, and of those with a shallow or localised carrier.", "The remaining notes are on the crystal's structure and ground state.", "The gap in r²SCAN is typically 20 to 30% too narrow, by our tests."], "caution": "Some of these results are doubtful; see the notes after them.", "values": {"host_band_gap_eV": 3.79, "stable_charges": [2, 1, 0], "further_charges_may_be_stable": true, "transition_levels": [{"charges": "+2/+1", "above_valence_band_eV": 2.92, "below_conduction_band_eV": 0.87, "kind": "electron localised at the defect"}, {"charges": "+1/0", "above_valence_band_eV": null, "below_conduction_band_eV": null}], "formation_energy_with_fermi_level_at_valence_band_top_eV": {"+2": -4.38, "+1": -1.45, "0": null}, "formation_energy_with_fermi_level_in_mid_gap_eV": -0.58, "growth_for_these_energies": {"favours_the_defect": "most", "chemical_potentials_from_elements_at_0_K_eV": {"Ta": 0.0, "La": -3.63}, "in_equilibrium_with": ["the phases into which the crystal would decompose, in its place", "elemental Ta", "solid LaTa₇O₁₉ from the Materials Project", "solid LaTaO₄ from the Materials Project"]}, "opposite_growth": {"chemical_potentials_from_elements_at_0_K_eV": {"Ta": -8.19, "La": -8.54}, "in_equilibrium_with": ["the phases into which the crystal would decompose, in its place", "O₂ gas at 1000 K and 1 bar", "solid LaTa₇O₁₉ from the Materials Project", "solid LaTaO₄ from the Materials Project"], "adds_to_formation_energy_eV": 3.27}, "unpaired_electrons": {"+2": 0, "+1": 1}, "capture_of_a_carrier": {"charge_before": 1, "captures": "hole", "zero_phonon_line_eV": 2.92, "relaxation_energy_eV": 0.82, "mean_phonon_energy_meV": 69, "huang_rhys_factor": 12.0, "classical_barrier_to_nonradiative_capture_eV": 1.34, "emission_peak_if_radiative_eV": 2.1, "emission_width_at_300_K_eV": 0.6}}, "structure": {"cell": {"a": 16.651, "b": 5.541, "c": 9.689, "beta": 125.02}, "sites": [["La", "4i", 0.1681, 0, 0.0008], ["Ta", "4i", 0.0846, 0, 0.2518], ["Ta", "4i", 0.2473, 0, 0.734], ["Ta", "4i", 0.424, 0, 0.26], ["O", "2a", 0, 0, 0], ["O", "2d", 0, 0.5, 0.5], ["O", "4i", 0.1656, 0, 0.4963], ["O", "4i", 0.3248, 0, 0.0004], ["O", "8j", 0.0091, 0.2406, 0.7673], ["O", "8j", 0.165, 0.2412, 0.233], ["O", "8j", 0.1734, 0.2495, 0.7703]], "relaxed_in": "r²SCAN", "starting_structure": "a calculated one from the Materials Project"}, "ground_state": {"method": "r²SCAN", "program": "our DFT code", "energy_above_hull_meV_per_atom": 16, "magnetic_order": "none"}, "notes_on_the_results": {"notes": ["Aligned by the mean electrostatic potential, HSE06's valence-band top lies 0.70 eV below r²SCAN's, and its conduction-band bottom 0.26 eV above r²SCAN's, whose gap is 2.83 eV with the supercell's settings. These values leave out spin–orbit coupling, which narrows the ground state's gap by 0.05 eV. Unless it is said below, a deep level stays put while those edges move, so its depth changes by that edge's shift.", "The formation energies and levels are from single points in our DFT code with r²SCAN, at the same k-point, on the structures that VASP relaxed: the perfect cell's and the defect's at charges of +2, +1 and 0, and also as the trapped electron distorts it. The elements' energies are our DFT code's too, as the chemical potentials are. The structures, the spins, the orbitals that decide which states count, the band masses and the relaxation that follows a capture are VASP's. So are r²SCAN's own gap and band edges above, and the energy by which the perfect crystal traps a carrier, which therefore compares only roughly with the energies here.", "At the level (+2/+1) the electron is localised on a single Ta (one with 8 O neighbours). Its energy is taken from the orbital that it fills, in the distorted cell with that orbital empty, since r²SCAN would spread it out, and moves with the conduction-band bottom from r²SCAN to HSE06. The level (+1/0) isn't given: a further electron may well be held like the one before it, but this method can't show how deeply. It isn't known whether the defect can turn negative.", "At a charge of +2, it has 8 O at 2.01 to 2.24 Å, where La had 12 O at 2.61 to 2.79 Å (of which 4 O are now 3.53 to 3.64 Å away), and lies 0.8 Å off the site. At a charge of +1 the defect has the localised electron. 76% of its orbital is on one Ta. The Ta's 8 bonds to O, of 2.01 to 2.24 Å, change by between −0.04 and +0.11 Å.", "At a charge of 0 it or the atoms near it can rearrange, but the best such structure that was found misses being stable by 0.57 eV where it comes nearest: it has 6 O at 2.02 to 2.23 Å, where La had 12 O at 2.61 to 2.79 Å (of which 6 O are now 3.50 to 3.81 Å away), and lies 1.1 Å off the site.", "These energies put the crystal 8 meV per atom above its competing phases of other formulas, which is within the functional's error, so it is taken as level with them, which narrows the chemical potentials' range or fixes them.", "At a charge of +1 the defect can capture a hole from the valence-band top, which frees 2.92 eV. The atoms then move, by 1.9 amu^½ Å in mass-weighted distance, and give 0.82 eV to phonons, so the emission peaks at 2.10 eV. Of that relaxation, 0.39 eV is the correction for the cell's size, mostly for the ions' polarisation beyond it. The motion and its forces are only those within the cell. By the forces that set off that motion, the phonons' mean energy is 69 meV, and so the Huang–Rhys factor is 12. That makes the band 0.56 eV wide at half its height in the cold, and 0.60 eV at 300 K. The two states' parabolas cross 1.3 eV up, which is the classical barrier to capture without light. Any error in HSE06's gap passes into these energies. Stiff modes rule the phonons' mean energy, so the Huang–Rhys factor is a lower bound. This isn't the light of a transition within Ta's own d or f shells, which wasn't calculated. The hole is taken from its band's edge, though by this method it first traps itself in this crystal, by 0.82 eV, which would lower the zero-phonon line by as much. In our tests in GaN, this method's emission peaks were 0.15 to 0.9 eV too low.", "These further numbers aren't settled. By r²SCAN's own states, at +2, +1 and 0, without the trapped one, (+1/0) lies 0.30 eV inside the conduction band.", "These numbers aren't settled, and are only for information. With the Fermi level at the valence-band top, the formation energy came out at 2.34 eV or less at a charge of 0. A bound isn't a run's energy, but that of the next charge with a weakly bound carrier added.", "O₂ is taken as no richer than at 1000 K and 1 bar, and all else is at 0 K. With the Fermi level less than 2.19 eV above the valence-band top its energy is below zero, so it would form until it had pushed the Fermi level back.", "The remaining notes are on the crystal's structure and ground state.", "The crystal lies 16 meV per atom above another structure of this formula, one built by analogy with a form of PrTa₃O₉, in space group P2_1/m.", "Another structure of this formula, a measured one (COD 1540895) in space group Pnma, lies 12 meV per atom below the crystal."]}, "run_times": {"this_property": ["Our DFT code, r²SCAN single point (26 atoms, 36 k-points): 16 s on 4 vCPUs (AMD EPYC).", "Our DFT code, HSE06 single point with band energies (26 atoms, 36 k-points, bands at 4 k-points): 4.8 min on 16 vCPUs (AMD EPYC).", "Our DFT code, r²SCAN single point with band energies (26 atoms, 72 k-points, bands at 4 k-points): 10 s on 16 vCPUs (AMD EPYC).", "Our DFT code, r²SCAN DFPT Γ-point phonons, permittivity and Born charges with their ground state (26 atoms, 36 k-points, further k-points of its own for the field's response): 1.9 min on 16 vCPUs (AMD EPYC).", "Our DFT code, r²SCAN DFPT Γ-point phonons with their ground state (26 atoms, 108 k-points): 2.4 min on 16 vCPUs (AMD EPYC).", "pydefect, finite-size charge corrections, 20 runs: 2 to 5 s each on 4 vCPUs, summing to 59 s.", "Our DFT code, r²SCAN single point, 5 runs (78 atoms, 1 k-point): from 21 s to 52 s (spin-polarised, charged cell) on 4 vCPUs (Intel Xeon), summing to 3.0 min.", "Our DFT code, r²SCAN single point with band energies (26 atoms, 72 k-points, bands at 13 k-points): 55 s on 4 vCPUs (Intel Xeon).", "Its runs, timed or not, include those on the perfect crystal, and any on an element, but not those behind its hull of competing phases."]}}